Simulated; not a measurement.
{"formula": "CdZnO2", "space_group": "P3m1", "property": "infrared spectrum", "method": {"name": "r²SCAN, from the harmonic vibrations at Γ and the Born charges", "program": "dft", "known_error": "In our tests of r²SCAN on 200 measured infrared and Raman lines of 41 crystals, half of the frequencies were within 1.6% and nine in ten within 7%, soft ones worst, but no intensity was compared with a measurement."}, "notes": ["By symmetry, the optical modes are 3A1 + 3E, seen in both Raman and infrared spectra.", "Only a few kinds of bond are examined in naming a mode's motion, so it may also stretch others.", "The lines are at their harmonic, transverse frequencies. Stability away from Γ wasn't calculated. Intensities are areas, averaged over directions and for a mole of the formula as it's written. A relative one has the largest as 100. Brackets give the direction of the field that is absorbed. Only the main shares of the kinetic energy are given.", "The remaining notes are on the crystal's structure and ground state.", "The gap of an oxide of Zn, Cd, In or tetravalent Sn in r²SCAN is often half the real one."], "caution": "The crystal's structure or ground state is in some doubt; see the notes after the results.", "values": {"infrared_active_lines": 6, "strongest_line_cm-1": 320, "its_intensity_km_per_mol": 1083, "total_intensity_km_per_mol": 2195, "highest_polar_longitudinal_frequency_cm-1": 571, "lines": [{"frequency_cm-1": 65, "symmetry": "E (⊥ c)", "relative_intensity": 0, "raman_active": true, "kinetic_energy": "Zn 52%, Cd 36%"}, {"frequency_cm-1": 229, "symmetry": "A1 (∥ c)", "relative_intensity": 0, "raman_active": true, "kinetic_energy": "Zn 55%, Cd 42%"}, {"frequency_cm-1": 320, "symmetry": "E (⊥ c)", "relative_intensity": 100, "raman_active": true, "kinetic_energy": "O 82%, Zn 17%", "motion": "stretches Zn–O"}, {"frequency_cm-1": 381, "symmetry": "A1 (∥ c)", "relative_intensity": 65, "raman_active": true, "kinetic_energy": "O 85%"}, {"frequency_cm-1": 396, "symmetry": "E (⊥ c)", "relative_intensity": 31, "raman_active": true, "kinetic_energy": "O 90%"}, {"frequency_cm-1": 548, "symmetry": "A1 (∥ c)", "relative_intensity": 7, "raman_active": true, "kinetic_energy": "O 96%", "motion": "stretches Zn–O"}]}, "structure": {"cell": {"a": 3.381, "c": 5.623}, "sites": [["Cd", "1a", 0, 0, 0], ["Zn", "1b", "1/3", "2/3", 0.4928], ["O", "1a", 0, 0, 0.391], ["O", "1b", "1/3", "2/3", 0.8371]], "relaxed_in": "r²SCAN", "starting_structure": "a calculated one from the Materials Project"}, "ground_state": {"method": "r²SCAN", "program": "dft", "energy_above_hull_meV_per_atom": 92, "magnetic_order": "none"}, "notes_on_the_results": {"notes": ["The Born charges, as means over directions and each element's atoms, are 2.26 for Cd, 2.22 for Zn and −2.24 for O.", "The remaining notes are on the crystal's structure and ground state.", "Another structure of this formula, one from Alexandria in space group Pna2_1, lies 51 meV per atom below the crystal."]}, "run_times": {"this_property": ["r²SCAN DFPT Γ-point phonons, permittivity and Born charges with their ground state (4 atoms, 847 k-points, further k-points of its own for the field's response): 98 s on 4 vCPUs (Intel Xeon 6975P-C)."]}}